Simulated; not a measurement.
{"formula": "HfAs", "space_group": "P6_3/mmc", "property": "Seebeck coefficient against doping and temperature", "of": {"carriers": "electrons"}, "method": {"name": "Boltzmann equation at a constant relaxation time, on r²SCAN's bands with spin–orbit coupling", "program": "The DFT code and BoltzTraP2 26.3.1", "known_error": "In our tests on six undoped semimetals at 300 K, it had the wrong sign in four, and missed the measured coefficients by 9 to 177 μV/K. In later tests with the DFT code on ScAs and WSi₂, whose bands overlap by over 1 eV, it had the right signs, and missed their small coefficients by up to 7 μV/K. Our only test on a doped crystal whose bands overlap by over 0.1 eV in r²SCAN was Cu₃SbSe₄, which is really a semiconductor, and there it missed measured coefficients by up to 340 μV/K. Our checks add no k-points between the lines that a note describes, so a value can occasionally be off by several times what they show, above all where many bands cross near an edge, as in a supercell."}, "notes": ["Each mass is that of one parabolic band with as many electrons and the same conductivity or Seebeck coefficient. Those are of the electrons alone, and count the undoped crystal's own among them.", "The values without an axis are for grains of all orientations side by side.", "While one sign of carrier conducts, the coefficient depends on how the relaxation time changes with energy, and not on its length. The second set of values has scattering in proportion to the density of states, which in doped crystals missed measurements by more, nearly always falling short, and sometimes had the wrong sign. Among undoped semimetals it had the measured sign in CoSi, NbP, NbAs, TaAs and ScAs, but on r²SCAN's bands not in Fe₂VAl.", "Doping only moves the Fermi level in the static crystal's bands, which is crude at 10²¹ per cm³. Phonon drag and polarons are left out, and whether the crystal can be so doped or so heated isn't calculated."], "caution": "Some of these results are doubtful; see the notes after them.", "values": {"net_doping_per_cm3": [1e+18, 1e+19, 1e+20, 1e+21], "seebeck_coefficient_microvolt_per_K": {"300 K": [-17, -17, -18, -17], "600 K": [-24, -24, -25, -30], "900 K": [-25, -25, -27, -36]}, "seebeck_coefficient_with_scattering_by_density_of_states_microvolt_per_K": {"300 K": [-8, -8, -8, -9], "600 K": [-8, -8, -9, -15], "900 K": [-5, -5, -6, -13]}, "seebeck_coefficient_by_axis_microvolt_per_K": {"a": {"300 K": [-13, -13, -14, -16], "600 K": [-18, -18, -19, -26], "900 K": [-17, -17, -18, -28]}, "c": {"300 K": [-36, -35, -34, -24], "600 K": [-54, -54, -53, -48], "900 K": [-63, -63, -64, -67]}}, "conductivity_over_relaxation_time_1e18_per_ohm_m_s": {"300 K": [150, 150, 150, 170], "600 K": [150, 150, 150, 170], "900 K": [160, 160, 160, 180]}, "conductivity_over_relaxation_time_by_axis_1e18_per_ohm_m_s": {"a": {"300 K": [180, 180, 180, 200], "600 K": [180, 180, 190, 210], "900 K": [200, 200, 200, 210]}, "c": {"300 K": [82, 82, 85, 110], "600 K": [83, 83, 85, 110], "900 K": [88, 89, 90, 110]}}, "undoped_seebeck_coefficient_microvolt_per_K": {"300 K": -17, "600 K": -24, "900 K": -25}, "undoped_seebeck_coefficient_with_scattering_by_density_of_states_microvolt_per_K": {"300 K": -8, "600 K": -8, "900 K": -5}, "undoped_seebeck_coefficient_by_axis_microvolt_per_K": {"a": {"300 K": -13, "600 K": -18, "900 K": -17}, "c": {"300 K": -36, "600 K": -54, "900 K": -63}}, "undoped_conductivity_over_relaxation_time_1e18_per_ohm_m_s": {"300 K": 150, "600 K": 150, "900 K": 160}, "undoped_conductivity_over_relaxation_time_by_axis_1e18_per_ohm_m_s": {"a": {"300 K": 180, "600 K": 180, "900 K": 200}, "c": {"300 K": 82, "600 K": 83, "900 K": 88}}, "undoped_carriers_of_each_sign_per_cm3": {"300 K": 8.9e+20, "600 K": 9.9e+20, "900 K": 1.1e+21}, "fermi_level_above_the_conduction_band_bottom_eV": {"300 K": [0.26, 0.26, 0.26, 0.33], "600 K": [0.25, 0.25, 0.26, 0.32], "900 K": [0.25, 0.25, 0.25, 0.32]}, "conductivity_mass_in_electron_masses": {"300 K": [0.34, 0.34, 0.35, 0.41], "600 K": [0.38, 0.38, 0.38, 0.42], "900 K": [0.41, 0.41, 0.42, 0.45]}, "seebeck_mass_in_electron_masses": {"300 K": [1.8, 1.8, 1.8, 1.8], "600 K": [1.8, 1.8, 1.8, 1.8], "900 K": [1.8, 1.8, 1.8, 1.8]}, "highest_power_factor_over_relaxation_time_1e10_W_per_m_K2_s": {"300 K": 5.2, "600 K": 16, "900 K": 23}, "doping_at_that_power_factor_per_cm3": {"300 K": 1e+21, "600 K": 1e+21, "900 K": 1e+21}, "seebeck_coefficient_at_that_power_factor_microvolt_per_K": {"300 K": -17, "600 K": -30, "900 K": -36}, "overlap_of_these_bands_eV": 0.82}, "structure": {"cell": {"a": 3.793, "c": 12.684}, "sites": [["Hf", "4f", "1/3", "2/3", 0.6172], ["As", "2a", 0, 0, 0], ["As", "2c", "1/3", "2/3", 0.25]], "relaxed_in": "r²SCAN", "starting_structure": "a calculated one from the Materials Project"}, "ground_state": {"method": "r²SCAN", "program": "dft", "energy_above_hull_meV_per_atom": 0, "magnetic_order": "none"}, "notes_on_the_results": {"notes": ["The undoped crystal's own electrons and holes change the coefficient by 10 μV/K or more up to 10²¹ per cm³ at 300 K, up to 10²¹ at 600 K and up to 10²¹ at 900 K, and the second set's often at heavier doping and lower temperature too. Those values hang on the overlap, and on giving electrons and holes the same relaxation time. r²SCAN can close a real gap. HSE06 gives these bands no gap.", "The bands have an overlap of 0.82 eV, against an overlap of 1.00 eV without spin–orbit coupling. A narrow gap or an overlap can change much with the method, and these results with it.", "The sums count the calculated bands' states within 1.2 eV of the band edges, with BoltzTraP2's limit on the Fermi function's argument (fd._FD_XMAX) set to 60. For the second set, our script finds the mean squared velocity at each energy in bins of 0.005 meV, on up to eight randomly shifted k-meshes.", "BoltzTraP2 interpolated the bands from 1,925 k-points that symmetry leaves distinct, and misses further points in and around the overlap by about 3 meV. The crystal's lattice planes lie up to 12.7 Å apart, so each k-point near a band edge was put on a line of 12 across the zone, at right angles to those planes. As a check, the sums were repeated with lines of half as many, and with a Fourier series that is smoother from one line to the next, and on a coarser mesh of the interpolated bands, each time with other random shifts. That changes the given tables of Seebeck coefficients and conductivities by 2% or less, with a coefficient's size taken as at least 86 μV/K and at most 500.", "If the real crystal has a gap, even HSE06 may leave it too narrow or closed, since the structure was relaxed without one, which can move the bonds that set it.", "The undoped values hang on the overlap, and the coefficient above all on the assumption that electrons and holes have the same relaxation time.", "The highest power factor is sought among the dopings of 10¹⁷ to 10²¹ per cm³ that give the coefficient the carriers' own sign, and leave the Fermi level within 0.5 eV of the overlap. At 300, 600 and 900 K it is still rising at one of those limits. At 300, 600 and 900 K its coefficient is under 100 μV/K in size, so the carriers' own conduction of heat would leave a poor thermoelectric.", "The remaining notes are on the crystal's structure and ground state.", "Only estimates put some other structures of this formula higher, so one may still be lower. They rest partly on a stored DFT result in the DFT code's r²SCAN+rVV10, shifted by a fit to the scale of the DFT code's r²SCAN, and partly on a structure that a learned potential relaxed, and DFT didn't."]}, "run_times": {"this_property": ["r²SCAN+SOC single point with band energies, 6 runs (8 atoms, 484 k-points): from 23 s (bands at 28 k-points) to 46 s (bands at 125 k-points) on 16 vCPUs (AMD EPYC), summing to 3.7 min.", "r²SCAN+SOC single point with band energies, 6 runs (8 atoms, 484 k-points): from 2.0 min (bands at 212 k-points) to 5.5 min (bands at 211 k-points) on 4 vCPUs (Intel Xeon), summing to 20 min.", "BoltzTraP2, band interpolation and Boltzmann transport, 4 runs (8 atoms, 14 bands): from 68 s to 2.2 min (both of those: 1,925 irreducible k-points) on 4 vCPUs (AMD EPYC), summing to 7.2 min.", "Together these used 2.8 vCPU-hours."]}}